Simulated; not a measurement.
{"formula": "BaNiIrCu", "space_group": "R3m", "property": "optical response and colour of a metal", "method": {"name": "r²SCAN", "program": "dft", "known_error": "In our tests on 21 metals, its reflectance near 633 nm missed the measured one by 4 percentage points in the median, but by 19 to 28 in copper, TiN and AuAl₂, and in an earlier test by 38 in VN."}, "notes": ["The spectrum is that of independent particles, without local fields or spin–orbit coupling. The free electrons' damping isn't calculated, but taken as 0.1 eV. The transitions between bands are smeared by 0.1 eV, and their lifetimes, which would smooth peaks and dips, are left out.", "A reflectance is a flat surface's at normal incidence, and the colour is that of its mirror reflection in daylight. They and ε are means over polarisations. The film is free-standing and has that mean ε, and the sunlight is AM1.5G. The sphere is far smaller than the wavelength, and a value for a range is a mean over photon energy.", "r²SCAN puts the filled d bands of Cu too high, so any transitions from them begin too low, in a true metal by some tenths of an eV.", "The lowest plasmon is taken as the first energy at which ε₁ rises through zero with an ε₂ under 2, or under 5 if that zero is sharp. The strongest peak of energy loss can lie far higher. Over 8 eV ε₁ often grazes zero, so the plasmon can be many eV wide, and another zero could have counted. Its energy hasn't been tested against measurement."], "values": {"unscreened_plasma_energy_of_free_electrons_eV": 3.04, "least_unscreened_plasma_energy_over_polarisations_eV": 1.56, "polarisation_of_plasmon_and_onset": "across c", "lowest_plasmon_eV": 9.22, "interband_onset_eV": null, "reflectance_percent": {"450 nm": 55, "550 nm": 52, "633 nm": 51, "650 nm": 50}, "permittivity_at_633_nm": {"ε1": 4.4, "ε2": 22}, "interband_ε2": {"0.5 eV": 59, "0.75 eV": 27, "1 eV": 15, "1.25 eV": 17, "1.5 eV": 21, "2 eV": 21, "3 eV": 11, "5 eV": 4.9}, "colour_CIELAB": {"L*": 77, "a*": 0, "b*": -2, "C*": 2}, "sunlight_absorbed_by_an_opaque_piece_percent": 48, "daylight_through_a_10_nm_film_percent": 24, "width_of_hyperbolic_range_eV": 0.0, "absorption_of_a_small_sphere_in_water_um2_per_um3": {"400 to 700 nm": 13, "700 to 1350 nm": 4.8}, "mean_interband_ε2_from_800_to_2500_nm": 25}, "structure": {"cell": {"a": 4.236, "c": 16.201}, "sites": [["Ba", "3a", 0, 0, 0], ["Ni", "3a", 0, 0, 0.1821], ["Ir", "3a", 0, 0, 0.5052], ["Cu", "3a", 0, 0, 0.8151]], "relaxed_in": "r²SCAN", "starting_structure": "a calculated one from the Alexandria database"}, "ground_state": {"method": "r²SCAN", "program": "dft", "energy_above_hull_meV_per_atom": 38, "magnetic_order": "none"}, "notes_on_the_results": {"notes": ["The free electrons' plasma energy is 3.04 eV (3.6 across c and 1.6 along c). The plasmon is given for light polarised across c, where the crystal conducts best. That polarisation's ε₁ first rises through zero at 1.10 eV, but with an ε₂ of 20 that is too damped to count as a plasmon. The lowest zero that is sharp, or has little loss, is the plasmon at 9.22 eV.", "Up to 8 eV, the mean ε₂ of the transitions between bands has local peaks of 58 at 0.5 eV, 22 at 2.0 eV and 3.5 at 7.2 eV. For light polarised across c, the ε₂ of the transitions between bands is already over 1 at 0.3 eV, the lowest energy that is looked at, so no onset is given. A clear window, in which it stays under 1 just above the plasmon, is looked for only where the plasmon lies under 5 eV.", "At 633 nm, by axis, ε is 1.1 + 28i across c and 11 + 8.5i along c. Depending on the polarisation, it reflects 59% across c and 36% along c, a contrast of 23 points.", "The absorption of a small sphere of it in water has no strong, clear peak between 0.5 and 5 eV, but rises to 116 μm² per μm³ by 5 eV. The sphere's plasmon needs ε₁ near −3.5 and a small ε₂.", "From 1.98 eV to 3.79 eV, ε₁ is negative for one polarisation and positive for another, and that is the widest of several such stretches. But to count as hyperbolic it has to be larger in size than ε₂ in both, and no such range is 0.05 eV wide. Within that stretch it comes nearest at 2.92 eV, where ε is −7.7 + 12i across c and 8.7 + 12i along c."]}, "run_times": {"this_property": ["r²SCAN single point with independent-particle optics (4 atoms, 700 k-points, 175-point k-mesh for the optics, 73 bands, k·p interpolation between the k-points): 48 s on 4 vCPUs (AMD EPYC)."]}}